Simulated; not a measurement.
{"formula": "KTeO2F", "space_group": "P2_1/c", "property": "Bader charges", "method": {"name": "r²SCAN, with Bader's analysis of the density", "program": "our DFT code", "known_error": "In our tests on over 100 crystals, our DFT code's and VASP's mean charges of an element differed by 0.01 e in the median, and by about 0.3 e at most, in perchlorates, where our DFT code's match a calculation with all the electrons."}, "notes": ["A Bader charge is not an oxidation state: in a salt it's usually smaller, and in an alloy it also counts how the atoms share the space.", "Our own script averages the atoms' charges, and gives any maximum of the density on a bond between two like atoms of a non-metal or metalloid to those atoms.", "The values leave out spin–orbit coupling.", "The remaining notes are on the crystal's structure and ground state.", "The gap in r²SCAN is typically 20 to 30% too narrow, by our tests."], "structure": {"cell": {"a": 6.195, "b": 15.024, "c": 12.97, "beta": 114.47}, "sites": [["K", "4e", 0.1599, 0.1844, 0.3687], ["K", "4e", 0.2041, 0.6833, 0.4849], ["K", "4e", 0.3375, 0.0721, 0.1003], ["Te", "4e", 0.0802, 0.0533, 0.7811], ["Te", "4e", 0.319, 0.539, 0.0915], ["Te", "4e", 0.4371, 0.1846, 0.6995], ["O", "4e", 0.1557, 0.523, 0.3997], ["O", "4e", 0.1843, 0.2454, 0.1801], ["O", "4e", 0.1815, 0.548, 0.198], ["O", "4e", 0.2728, 0.098, 0.5838], ["O", "4e", 0.3658, 0.0328, 0.3154], ["O", "4e", 0.39, 0.106, 0.821], ["F", "4e", 0.0292, 0.1494, 0.8887], ["F", "4e", 0.3397, 0.6777, 0.1124], ["F", "4e", 0.4677, 0.2429, 0.0671]], "relaxed_in": "r²SCAN", "starting_structure": "a calculated one from the Materials Project"}, "values": {"mean_charges_e": {"K": 0.89, "Te": 2.39, "O": -1.24, "F": -0.79}, "mean_basin_volumes_Å3": {"K": 19.9, "Te": 19.7, "O": 17.3, "F": 16.6}}, "ground_state": {"method": "r²SCAN", "program": "our DFT code", "energy_above_hull_meV_per_atom": 0, "magnetic_order": "none"}, "run_times": {"this_property": ["Our DFT code, r²SCAN single point with Bader charges (60 atoms, 40 k-points): 55 s on 16 vCPUs (AMD EPYC)."]}}